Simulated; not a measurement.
{"formula": "Mn2N", "space_group": "P-31m", "property": "band gap", "method": {"name": "HSE06, without phonons or spin–orbit coupling", "program": "dft", "known_error": "In our tests HSE06 left no gap in two magnets that are measured to have one of about 1 eV or more."}, "notes": ["The calculation keeps the crystal's symmetry, so it could miss a gap that needs orbitals or charges to order, or atoms to pair.", "The remaining notes are on the crystal's structure and ground state.", "r²SCAN can give a metal moments that are too large, or that the real one lacks, and can choose the wrong order.", "r²SCAN's large moments on Mn made several metals' volumes over 5% too large in our tests."], "caution": "The crystal's structure or ground state is in some doubt; see the notes after the results.", "values": {"band_gap_eV": 0.0}, "structure": {"cell": {"a": 4.99, "c": 4.63}, "sites": [["Mn", "6k", 0.3329, 0, 0.2473], ["N", "1a", 0, 0, 0], ["N", "2d", "1/3", "2/3", 0.5]], "relaxed_in": "r²SCAN", "starting_structure": "a calculated one from the Alexandria database"}, "ground_state": {"method": "r²SCAN", "program": "dft", "energy_above_hull_meV_per_atom": 43, "band_gap_eV": 0.0, "magnetic_order": "antiferromagnetic"}, "notes_on_the_results": {"notes": ["The remaining notes are on the crystal's structure and ground state.", "Another structure of this formula, one built by analogy in space group P4_2/mnm, lies 38 meV per atom below the crystal.", "In its magnetic order, a distortion strains the crystal by up to 0.6% and shifts atoms by up to 0.04 Å, which is averaged out in the structure that is given."]}, "run_times": {"this_property": ["HSE06 single point with band energies, 2 runs (18 atoms, 72 k-points, bands at 10 k-points, spin-polarised): 92 s to 1.9 min each on 16 vCPUs (AMD EPYC).", "PBEsol+U single point, 2 runs (18 atoms, 18 k-points, spin-polarised): 10 s each on 4 vCPUs.", "PBEsol+U search for the lowest filling of the orbitals (18 atoms, 18 k-points, spin-polarised, light settings): 10 s on 4 vCPUs (Intel Xeon).", "Together these used 57 vCPU-minutes."]}}